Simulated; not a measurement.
{"conductor": "Cu (fcc)", "grain_boundary": "asymmetric 35.4° boundary (1 -4 1)/(-11 -4 5) (Σ27)", "guest": "O", "series": ["One O atom in each repeat of the asymmetric 35.4° boundary (1 -4 1)/(-11 -4 5) (Σ27) of Cu (fcc)"], "method_of_the_energies": "Plane-wave PAW DFT in our DFT code, at 0 K, without vibrations or spin–orbit coupling. The periodic cell has 230 atoms, and two boundaries about 16 Å apart, which an inversion makes alike. r²SCAN relaxed its atoms (to 0.015 eV/Å, on a coarser mesh, and without the program's test for saddles) and its third vector. The energies are single points on a mesh of 24 k-points in the whole zone, in a single layer along the normal, with a Gaussian smearing of 0.15 eV extrapolated to none, and with the search for lower electronic states on. Those in PBEsol and RPBE are on r²SCAN's structures, scaled evenly to each method's own bulk volume. The plane waves fade out smoothly around 540 eV in r²SCAN, 510 eV in PBEsol and 510 eV in RPBE. The segregation energy is the cost of moving the guest to the boundary from the perfect crystal, so a negative one favours the boundary. In the perfect crystal the guest has the lowest of 3 forms that r²SCAN relaxed, in holes that a learned potential proposed or in an atom's place. That cell is fixed, and has 144 sites and 78 k-points. Any of the host's atoms that are gained or lost count at the bulk's energy. The clean boundary has the same cutoffs and k-points.", "method_of_the_resistance": "Landauer transmission at zero bias between two semi-infinite perfect crystals, from plane-wave PAW DFT in our DFT code, in r²SCAN, PBEsol and LAK (the meta-GGA of Lebeda, Aschebrock and Kümmel), all on one structure. The junction's potential comes from a slab of 332 atoms, with about 15 Å or more of each crystal, k-points that span 38 Å or more, a Gaussian smearing of 0.1 eV and no search for lower electronic states. Each crystal's potential comes from a bulk run of its own. The plane waves fade out smoothly around 540 eV in r²SCAN, 510 eV in PBEsol and 570 eV in LAK. The conductance per area, G, is averaged over the electrons' energies at 300 K, with the atoms at rest, and is summed over 72 inequivalent k-points in r²SCAN, on a fixed mesh of 14×10. With G₁ and G₂ the perfect crystals' ballistic conductances, the specific resistance is 1/G − (1/G₁ + 1/G₂)/2, a formula that takes the arriving electrons' directions to be randomised. 1 fΩ m² is 10⁻¹⁵ Ω m². The junction is one boundary of the periodic cell, cut midway to the next on each side, and not relaxed again. The program's second, refined self-consistent run was left out.", "structure_found_by": "The clean boundary is the lowest that r²SCAN relaxed after a search on learned potentials. The learned potential PET-MAD relaxed one O atom in each of 158 of the boundary's holes, which gave 91 unlike sites that lie within 4 Å of its plane and beside a disturbed atom. This series takes that potential's three lowest, and others spread evenly over its ranks. This one was number 12 from the lowest, and r²SCAN relaxed it, with no annealing. The guests repeat with the cell.", "tests": "For three lone O and C atoms at such boundaries in Ru and Cu, finer meshes at the boundary changed the segregation energy by at most 0.025 eV (2.5%). A finer sum over k-points, with 15 Å of each crystal in place of 11, changed the added resistance by at most 3% of itself. Thicker grains weren't tested with a guest. Without one, grains about 1.7 times as thick changed the resistance by 7% in MoSi2, by 4% in Cu and by under 2% in seven other conductors. On 15 ordered grain boundaries in 11 conductors, 25 Å of each crystal in the slab changed the resistance by at most 0.5%. As a second code, SIESTA with TBtrans repeated 21 of our smaller general boundaries and faults in PBEsol, on the same structures and by the same formula. Of those, 9 had guests, and all were drawn at random. Our DFT code's whole resistance differed from SIESTA's by a median 0.9%, and by at most 19%.", "lab_check": "We found no usable measurement of what a known amount of an impurity adds to a boundary's resistance. On elemental metals' clean boundaries this method missed its lab check, as in earlier studies, since real polycrystals resisted up to several times as much. These energies haven't been compared with measurements.", "geometry": {"chosen": "At random, from the boundaries with unlike planes on the two sides that fit a small periodic cell, are turned by over 15° and lie over 10° from a symmetric one, leaving out those near Σ3 to Σ11. It stands for a general boundary, but isn't a draw from a real film's.", "lower grain": {"plane": "(1 -4 1)", "along_x": "[1 0 -1]"}, "upper grain": {"plane": "(-11 -4 5)", "along_x": "[1 -4 -1]"}, "disorientation_deg": 35.4, "that_smallest_equivalent_rotation's_axis_from_the_boundary's_normal_deg": 18, "sigma": 27, "largest_strain_of_either_grain_in_the_plane_percent": 0.0, "r²SCAN_lattice_constants_A": [3.576, 3.576, 3.576]}, "doubts": ["Some of these results are doubtful; see the notes after them."], "guests_per_nm2": 1.23, "segregation_energy_eV": {"r²SCAN": -0.97, "PBEsol": -1.0, "RPBE": -0.82}, "resistance": {"r²SCAN": {"specific_resistance_fOhm_m2": 0.296, "conductance_per_fOhm_m2": 0.8469, "perfect_crystal's_ballistic_conductance_per_fOhm_m2": 1.13, "percent_of_channels_reflected": 25.1, "percent_that_must_reflect_for_want_of_a_channel_at_the_same_wavevector_of_this_cell": 3.0, "change_in_the_resistance_on_every_other_k_point_percent": -0.9}, "PBEsol": {"specific_resistance_fOhm_m2": 0.294, "conductance_per_fOhm_m2": 0.8501, "perfect_crystal's_ballistic_conductance_per_fOhm_m2": 1.13, "percent_of_channels_reflected": 25.0, "percent_that_must_reflect_for_want_of_a_channel_at_the_same_wavevector_of_this_cell": 3.0, "change_in_the_resistance_on_every_other_k_point_percent": -1.1}, "LAK": {"specific_resistance_fOhm_m2": 0.302, "conductance_per_fOhm_m2": 0.8418, "perfect_crystal's_ballistic_conductance_per_fOhm_m2": 1.13, "percent_of_channels_reflected": 25.4, "percent_that_must_reflect_for_want_of_a_channel_at_the_same_wavevector_of_this_cell": 3.0, "change_in_the_resistance_on_every_other_k_point_percent": -1.0}}, "its_range_across_methods_as_percent_of_their_mean": 2.6, "resistivity_that_one_such_boundary_across_a_line_every_10_nm_would_add_uOhm_cm": {"r²SCAN": 2.96, "PBEsol": 2.94, "LAK": 3.02}, "the_clean_boundary": {"r²SCAN_energy_J_m2": 1.03, "specific_resistance_fOhm_m2": {"r²SCAN": 0.167, "PBEsol": 0.168, "LAK": 0.171}}, "added_resistance": {"fOhm_m2": {"r²SCAN": 0.129, "PBEsol": 0.126, "LAK": 0.131}, "as_percent_of_the_clean": {"r²SCAN": 77.5, "PBEsol": 75.4, "LAK": 76.4}, "agreement": "Every method has the resistance rise.", "fOhm_m2_on_every_other_k_point": {"r²SCAN": 0.128, "PBEsol": 0.124, "LAK": 0.129}}, "the_boundary": {"about": "In r²SCAN, against the perfect crystal with as many atoms. An atom is disturbed if its dozen or so nearest neighbours lie, as a root mean square, over 0.25 Å from their places on either side. Those counts, the distances and the holes are of the host's atoms alone. A guest's neighbours reach to 1.25 times its shortest bond to another element, allowing for the atoms' sizes.", "guests": [{"height_over_the_boundary's_plane_A": -0.7, "neighbours_A": [["Cu", 1.95], ["Cu", 1.99], ["Cu", 2.01], ["Cu", 2.04], ["Cu", 2.09]], "Voronoi_volume_A3": 9.8, "Bader_charge_e": -1.1}], "the_guest_in_the_bulk": {"sort": "an added atom", "neighbours_A": [["Cu", 1.96], ["Cu", 1.96], ["Cu", 1.97], ["Cu", 1.97], ["Cu", 1.97], ["Cu", 1.97]], "Voronoi_volume_A3": 7.6, "Bader_charge_e": -1.17}, "farthest_that_a_host_atom_moved_A": 1.09, "with_the_guests": {"repeat's_area_A2": 81.4, "excess_volume_A3_per_A2": 0.39, "disturbed_atoms_per_nm2": 41.8, "thickness_of_their_layer_A": 5.6, "change_in_pairs_within_3.05_A_per_nm2": {"Cu–Cu": -19.7}, "shortest_distances_A": {"Cu–Cu": {"here": 2.28, "in_the_bulk": 2.53}}, "roomiest_hole's_distance_to_its_atoms_A": {"here": 2.04, "in_the_bulk": 1.79}}, "clean": {"repeat's_area_A2": 81.4, "excess_volume_A3_per_A2": 0.3, "disturbed_atoms_per_nm2": 46.7, "thickness_of_their_layer_A": 6.3, "change_in_pairs_within_3.05_A_per_nm2": {"Cu–Cu": -11.1}, "shortest_distances_A": {"Cu–Cu": {"here": 2.29, "in_the_bulk": 2.53}}, "roomiest_hole's_distance_to_its_atoms_A": {"here": 1.98, "in_the_bulk": 1.79}}}, "structure": {"repeat_in_the_plane_A": [[7.5851, 0.0, 0.0], [2.5284, 10.727, 0.0]], "lower_crystal": {"fills_the_heights_below_A": -0.211, "vectors_A": [[-2.5284, 0.0, 0.0], [0.0, -10.727, 0.0], [1.2642, -4.1716, 0.4214]], "atoms_A": [["Cu", 3.793, 10.727, 0.0]]}, "atoms_between_A": [["Cu", 1.264, 0.001, 0.0], ["Cu", 6.321, -0.001, 0.0], ["Cu", 3.793, 0.0, 0.0], ["Cu", 7.575, 6.555, 0.426], ["Cu", 5.064, 6.567, 0.428], ["Cu", 2.529, 6.558, 0.442], ["Cu", 3.791, 2.37, 0.821], ["Cu", 1.268, 2.378, 0.822], ["Cu", 6.332, 2.374, 0.825], ["Cu", 7.58, 8.934, 1.29], ["Cu", 2.538, 8.931, 1.292], ["Cu", 5.068, 8.962, 1.316], ["Cu", 1.24, 4.747, 1.661], ["Cu", 6.308, 4.77, 1.671], ["Cu", 3.79, 4.765, 1.673], ["Cu", 5.083, 0.571, 2.079], ["Cu", 7.649, 0.572, 2.095], ["Cu", 2.54, 0.592, 2.13], ["Cu", 3.836, 7.164, 2.515], ["Cu", 8.806, 7.12, 2.525], ["Cu", 6.328, 7.147, 2.585], ["Cu", 5.043, 2.987, 2.887], ["Cu", 2.48, 2.966, 2.956], ["Cu", 7.609, 2.962, 2.969], ["Cu", 8.867, 9.491, 3.382], ["Cu", 6.356, 9.496, 3.444], ["Cu", 3.818, 9.57, 3.481], ["Cu", 2.507, 5.364, 3.696], ["Cu", 7.518, 5.231, 3.8], ["Cu", 5.036, 5.384, 3.826], ["Cu", 6.457, 1.148, 4.074], ["Cu", 3.842, 1.266, 4.125], ["Cu", 1.31, 1.202, 4.379], ["Cu", 2.578, 7.718, 4.5], ["Cu", 7.597, 7.621, 4.731], ["Cu", 5.096, 7.738, 4.752], ["Cu", 3.637, 3.707, 4.983], ["Cu", 6.105, 3.396, 5.02], ["O", 6.694, 10.293, 5.291], ["Cu", 0.997, 3.412, 5.585], ["Cu", 2.363, 10.057, 5.59], ["Cu", 8.856, 5.832, 5.672], ["Cu", 4.844, 10.081, 5.858], ["Cu", 3.887, 6.082, 6.019], ["Cu", 6.32, 5.62, 6.031], ["Cu", 5.286, 1.033, 6.097], ["Cu", 2.938, 1.885, 6.3], ["Cu", 7.709, 9.221, 6.632], ["Cu", 2.215, 7.821, 6.779], ["Cu", 0.781, 1.185, 6.901], ["Cu", 6.529, 2.701, 7.237], ["Cu", 4.399, 3.931, 7.252], ["Cu", 5.466, 8.04, 7.342], ["Cu", 7.687, 6.907, 7.564], ["Cu", 2.312, 5.321, 7.64], ["Cu", 3.507, 9.577, 7.832], ["Cu", 6.442, 0.203, 8.035], ["Cu", 2.159, 3.004, 8.25], ["Cu", 4.372, 1.652, 8.256], ["Cu", 7.691, 4.503, 8.279], ["Cu", 5.558, 5.788, 8.438], ["Cu", 3.531, 7.178, 8.705], ["Cu", 6.793, 9.936, 8.858], ["Cu", 8.936, 8.621, 8.873], ["Cu", 2.22, 0.641, 8.987], ["Cu", 7.707, 2.031, 9.261], ["Cu", 5.633, 3.44, 9.43], ["Cu", 3.54, 4.767, 9.587], ["Cu", 8.952, 6.231, 9.684], ["Cu", 6.792, 7.593, 9.741], ["Cu", 4.751, 8.973, 9.884], ["Cu", 2.677, 10.371, 10.098], ["Cu", 5.607, 1.008, 10.258], ["Cu", 3.467, 2.42, 10.387], ["Cu", 1.359, 3.84, 10.473], ["Cu", 6.848, 5.223, 10.614], ["Cu", 4.753, 6.582, 10.792], ["Cu", 2.651, 7.989, 10.931], ["Cu", 8.099, 9.367, 11.056], ["Cu", 3.467, 0.027, 11.144], ["Cu", 1.382, 1.429, 11.336], ["Cu", 6.865, 2.818, 11.506], ["Cu", 4.76, 4.197, 11.666], ["Cu", 2.636, 5.604, 11.775], ["Cu", 8.099, 6.999, 11.891], ["Cu", 5.997, 8.375, 12.027], ["Cu", 3.918, 9.762, 12.185], ["Cu", 6.863, 0.421, 12.334], ["Cu", 4.743, 1.813, 12.471], ["Cu", 2.626, 3.221, 12.606], ["Cu", 8.107, 4.609, 12.74], ["Cu", 6.011, 5.989, 12.897], ["Cu", 3.904, 7.381, 13.037], ["Cu", 9.38, 8.771, 13.167], ["Cu", 7.262, 10.159, 13.292], ["Cu", 2.64, 0.822, 13.436], ["Cu", 0.535, 2.212, 13.594], ["Cu", 6.013, 3.601, 13.753], ["Cu", 3.898, 4.998, 13.884], ["Cu", 1.786, 6.391, 14.008], ["Cu", 7.267, 7.777, 14.147], ["Cu", 5.168, 9.164, 14.295], ["Cu", 3.066, 10.552, 14.434], ["Cu", 6.011, 1.213, 14.572], ["Cu", 3.897, 2.61, 14.712], ["Cu", 1.787, 4.005, 14.854], ["Cu", 7.273, 5.39, 15.004], ["Cu", 5.166, 6.78, 15.144], ["Cu", 3.059, 8.169, 15.281], ["Cu", 8.536, 9.56, 15.41], ["Cu", 3.902, 0.223, 15.552], ["Cu", 1.798, 1.613, 15.694], ["Cu", 7.277, 3.001, 15.848], ["Cu", 5.164, 4.396, 15.99], ["Cu", 3.053, 5.79, 16.124], ["Cu", 8.533, 7.177, 16.262], ["Cu", 6.43, 8.566, 16.403]], "upper_crystal": {"fills_the_heights_above_A": 16.473, "vectors_A": [[7.5851, 0.0, 0.0], [2.5284, 10.727, 0.0], [-2.107, 1.3905, 0.1405]], "atoms_A": [["Cu", 3.901, -2.161, 16.403]]}}, "notes_on_the_results": {"doubts": ["The host has changed its form, which the added resistance includes. With the guests taken out again, r²SCAN relaxes it to 0.02 eV a repeat above the clean form, where it has 0.164 fΩ m² against the clean form's 0.167."]}, "run_times": ["relaxations of the guest in the boundary's holes, on the learned potential PET-MAD (230 atoms): 1,070 s on 32 vCPUs (AMD EPYC).", "r²SCAN relaxation of the boundary with its guest, in our DFT code (230 atoms): 28 s on one H200.", "r²SCAN single points of the grains' perfect crystals, in our DFT code, 2 runs (1 atoms): 10 to 14 s each on one H200.", "r²SCAN relaxation of the clean boundary, in our DFT code (228 atoms): 11 s on one H200.", "relaxations of the guest in the perfect crystal's holes, on the learned potential PET-MAD (145 atoms): 118 s on 16 vCPUs (AMD EPYC).", "r²SCAN relaxation of the guest in the perfect crystal, in our DFT code, 3 runs (144 to 145 atoms): 145 to 305 s each on 16 vCPUs (AMD EPYC).", "r²SCAN single point of the perfect supercell, in our DFT code (144 atoms): 45 s on 16 vCPUs (AMD EPYC).", "r²SCAN single point of the guest in the perfect crystal, in our DFT code (145 atoms): 108 s on one H200.", "r²SCAN single point of the perfect supercell, in our DFT code (144 atoms): 127 s on one H200.", "PBEsol relaxation of the bulk, in our DFT code (1 atoms): 6 s on 16 vCPUs (AMD EPYC).", "PBEsol single point of the guest in the perfect crystal, in our DFT code (145 atoms): 56 s on one H200.", "PBEsol single point of the perfect supercell, in our DFT code (144 atoms): 35 s on one H200.", "RPBE relaxation of the bulk, in our DFT code (1 atoms): 6 s on 16 vCPUs (AMD EPYC).", "RPBE single point of the guest in the perfect crystal, in our DFT code (145 atoms): 69 s on one H200.", "RPBE single point of the perfect supercell, in our DFT code (144 atoms): 41 s on one H200.", "r²SCAN single point of the bicrystal with its guests, in our DFT code (230 atoms): 73 s on one H200.", "PBEsol single point of the bicrystal with its guests, in our DFT code (230 atoms): 42 s on one H200.", "PBEsol single points of the grains' perfect crystals, in our DFT code (1 atoms): 10 s on one H200.", "RPBE single point of the bicrystal with its guests, in our DFT code (230 atoms): 48 s on one H200.", "RPBE single points of the grains' perfect crystals, in our DFT code (1 atoms): 10 s on one H200.", "r²SCAN single point of the bicrystal, in our DFT code (228 atoms): 74 s on one H200.", "PBEsol single point of the bicrystal, in our DFT code (228 atoms): 44 s on one H200.", "RPBE single point of the bicrystal, in our DFT code (228 atoms): 41 s on one H200.", "r²SCAN transmission in our DFT code (332 atoms): 220 s on one H100.", "PBEsol transmission in our DFT code, 2 runs (331 to 332 atoms): 165 to 178 s each on one H200.", "LAK transmission in our DFT code, 2 runs (331 to 332 atoms): 215 to 230 s each on one H200.", "r²SCAN transmission in our DFT code, 2 runs (331 atoms): 192 to 204 s each on one H200.", "r²SCAN relaxation of the boundary with its guests taken out again, in our DFT code (228 atoms): 20 s on one H200."]}